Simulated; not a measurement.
{"formula": "Ag2MgAlSe4", "space_group": "I-4", "property": "optical response and colour of a metal", "method": {"name": "r²SCAN+rVV10", "program": "dft", "known_error": "In our tests on 21 metals, its reflectance near 633 nm missed the measured one by 4 percentage points in the median, but by 19 to 28 in copper, TiN and AuAl₂, and in an earlier test by 38 in VN."}, "notes": ["The spectrum is that of independent particles, without local fields or spin–orbit coupling. The free electrons' damping isn't calculated, but taken as 0.1 eV. The transitions between bands are smeared by 0.1 eV, and their lifetimes, which would smooth peaks and dips, are left out.", "A reflectance is a flat surface's at normal incidence, and the colour is that of its mirror reflection in daylight. They and ε are means over polarisations. The film is free-standing and has that mean ε, and the sunlight is AM1.5G. The sphere is far smaller than the wavelength, and a value for a range is a mean over photon energy.", "r²SCAN+rVV10 puts the filled d bands of Ag too high, so any transitions from them begin too low, in a true metal by some tenths of an eV.", "The lowest plasmon is taken as the first energy at which ε₁ rises through zero with an ε₂ under 2, or under 5 if that zero is sharp. The strongest peak of energy loss can lie far higher. Over 8 eV ε₁ often grazes zero, so the plasmon can be many eV wide, and another zero could have counted. Its energy hasn't been tested against measurement."], "values": {"unscreened_plasma_energy_of_free_electrons_eV": 1.65, "least_unscreened_plasma_energy_over_polarisations_eV": 1.58, "polarisation_of_plasmon_and_onset": "none, as they are those of the mean ε", "lowest_plasmon_eV": 15.07, "interband_onset_eV": null, "reflectance_percent": {"450 nm": 16, "550 nm": 12, "633 nm": 12, "650 nm": 12}, "permittivity_at_633_nm": {"ε1": 3.7, "ε2": 1.3}, "interband_ε2": {"0.5 eV": 14, "0.75 eV": 7.9, "1 eV": 4.2, "1.25 eV": 2.6, "1.5 eV": 1.9, "2 eV": 1.2, "3 eV": 0.93, "5 eV": 6.7}, "colour_CIELAB": {"L*": 42, "a*": 2, "b*": -9, "C*": 9}, "sunlight_absorbed_by_an_opaque_piece_percent": 80, "daylight_through_a_10_nm_film_percent": 88, "width_of_hyperbolic_range_eV": 0.0, "absorption_of_a_small_sphere_in_water_um2_per_um3": {"400 to 700 nm": 3.3, "700 to 1350 nm": 12}, "mean_interband_ε2_from_800_to_2500_nm": 5.4}, "structure": {"cell": {"a": 5.988, "c": 11.219}, "sites": [["Ag", "2a", 0, 0, 0], ["Ag", "2c", 0, 0.5, 0.25], ["Mg", "2b", 0, 0, 0.5], ["Al", "2d", 0, 0.5, 0.75], ["Se", "8g", 0.2302, 0.2635, 0.6308]], "relaxed_in": "r²SCAN+rVV10", "starting_structure": "a calculated one from the Alexandria database"}, "ground_state": {"method": "r²SCAN+rVV10", "program": "dft", "energy_above_hull_meV_per_atom": 92, "magnetic_order": "none"}, "notes_on_the_results": {"notes": ["The free electrons' plasma energy is 1.65 eV (1.7 across c and 1.6 along c). The mean ε₁ first rises through zero at 0.98 eV, but with an ε₂ of 4.4 that is too damped to count as a plasmon. With such a loss a zero counts only if its width is under a fifth of its energy, and this one's width is 0.44 eV. The lowest zero that is sharp, or has little loss, is the plasmon at 15.07 eV. By axis, the lowest plasmons are: none under 8 eV (a zero at 0.93 eV is too damped) across c and 1.30 eV (a zero at 0.31 eV is too damped) along c.", "Up to 8 eV, the mean ε₂ of the transitions between bands has a local peak of 8.1 at 7.0 eV. It is already over 1 at 0.3 eV, the lowest energy that is looked at, so no onset is given. But it falls under 1 higher up. Counting only energies below 5 eV, it stays there longest from 2.21 eV, and that stretch ends at 3.37 eV. A clear window, in which it stays under 1 just above the plasmon, is looked for only where the plasmon lies under 5 eV.", "At 633 nm, depending on the polarisation, it reflects 11% across c and 13% along c, a contrast of 2 points.", "Between 0.5 and 5 eV, a small sphere of it in water absorbs with its most prominent peak at 1.19 eV, where its cross-section for each volume is 21 μm² per μm³ and ε is −1.6 + 2.5i for the polarisation that absorbs most. The sphere's plasmon needs ε₁ near −3.5 and a small ε₂.", "From 0.93 eV to 1.29 eV, ε₁ is negative for one polarisation and positive for another, and that is the widest of several such stretches. But to count as hyperbolic it has to be larger in size than ε₂ in both, and no such range is 0.05 eV wide. Within that stretch it comes nearest at 1.26 eV, where ε is 1.3 + 3.3i across c and −0.59 + 1.5i along c."]}, "run_times": {"this_property": ["r²SCAN+rVV10 single point with independent-particle optics (8 atoms, 300 k-points, 150-point k-mesh for the optics, 114 bands, k·p interpolation between the k-points): 1.9 min on 4 vCPUs (Intel Xeon)."]}}